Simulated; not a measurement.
{"formula": "Ca4Te3", "space_group": "R-3m", "property": "optical response and colour of a metal", "method": {"name": "r²SCAN+rVV10", "program": "dft", "known_error": "In our tests on 21 metals, its reflectance near 633 nm missed the measured one by 4 percentage points in the median, but by 19 to 28 in copper, TiN and AuAl₂, and in an earlier test by 38 in VN."}, "notes": ["The spectrum is that of independent particles, without local fields or spin–orbit coupling. The free electrons' damping isn't calculated, but taken as 0.1 eV. The transitions between bands are smeared by 0.1 eV, and their lifetimes, which would smooth peaks and dips, are left out.", "A reflectance is a flat surface's at normal incidence, and the colour is that of its mirror reflection in daylight. They and ε are means over polarisations. The film is free-standing and has that mean ε, and the sunlight is AM1.5G. The sphere is far smaller than the wavelength, and a value for a range is a mean over photon energy. The dip is the lowest clear local minimum from 390 to 750 nm, and its place is only rough.", "Local fields would change ε most for light polarised perpendicular to its layers."], "caution": "Some of these results are doubtful; see the notes after them.", "structure": {"cell": {"a": 4.407, "c": 43.092}, "sites": [["Ca", "6c", 0, 0, 0.1297], ["Ca", "6c", 0, 0, 0.3763], ["Te", "3a", 0, 0, 0], ["Te", "6c", 0, 0, 0.2469]], "relaxed_in": "r²SCAN+rVV10", "starting_structure": "a calculated one from the Alexandria database"}, "values": {"unscreened_plasma_energy_of_free_electrons_eV": null, "polarisation_of_plasmon_and_onset": "none, as they are those of the mean ε", "lowest_plasmon_eV": null, "interband_onset_eV": null, "reflectance_percent": {"450 nm": 18, "550 nm": 24, "633 nm": 19, "650 nm": 19}, "permittivity_at_633_nm": {"ε1": 6.3, "ε2": 2.4}, "dip_in_reflectance": {"wavelength_nm": 480, "reflectance_percent": 15}, "interband_ε2": {"0.5 eV": 20, "0.75 eV": 5.0, "1 eV": 2.7, "1.25 eV": 1.8, "1.5 eV": 1.9, "2 eV": 2.7, "3 eV": 1.4, "5 eV": 6.3}, "colour_CIELAB": {"L*": 55, "a*": -7, "b*": 8, "C*": 11}, "sunlight_absorbed_by_an_opaque_piece_percent": 77, "daylight_through_a_10_nm_film_percent": 69, "width_of_hyperbolic_range_eV": 0.05, "absorption_of_a_small_sphere_in_water_um2_per_um3": {"400 to 700 nm": 5.4, "700 to 1350 nm": 7.3}, "mean_interband_ε2_from_800_to_2500_nm": 4.5}, "ground_state": {"method": "r²SCAN+rVV10", "program": "dft", "energy_above_hull_meV_per_atom": 70, "magnetic_order": "none"}, "notes_on_the_results": {"notes": ["In this method it is a semimetal, whose few free carriers depend on how the Fermi level is smeared. Their plasma energy comes out about 1.1 eV (1.3 across c and 0.7 along c), which is too rough to count as a value, and the plasmon gets none either.", "Up to 8 eV, the mean ε₂ of the transitions between bands has local peaks of 28 at 0.4 eV, 4.4 at 2.2 eV, 8.0 at 4.0 eV and 7.4 at 5.8 eV. It is already over 1 at 0.3 eV, the lowest energy that is looked at, so no onset is given. But it falls under 1 higher up. Counting only energies below 5 eV, it stays there longest from 2.59 eV, and that stretch ends at 2.94 eV.", "At 633 nm, by axis, ε is 4.5 + 0.71i across c and 9.9 + 5.9i along c. Depending on the polarisation, it reflects 13% across c and 31% along c, a contrast of 18 points.", "Between 0.5 and 5 eV, a small sphere of it in water absorbs with its most prominent peak at 0.96 eV, where its cross-section for each volume is 17 μm² per μm³ and ε is −2.0 + 3.4i for the polarisation that absorbs most. By 5 eV that cross-section has risen further, to 37. The sphere's plasmon needs ε₁ near −3.5 and a small ε₂.", "From 0.67 eV to 0.72 eV the crystal is hyperbolic: ε₁ is negative for one polarisation and positive for another, and in both larger in size than ε₂. The loss matters least at 0.68 eV, where ε is −9.3 + 9.2i across c and 8.5 + 2.5i along c. Its lower end is set by the negative ε₁, and just beyond it ε is −10 + 10i across c. Its upper end is set by the negative ε₁, and just beyond it ε is −7.2 + 7.3i across c."]}, "run_times": {"this_property": ["r²SCAN+rVV10 single point with independent-particle optics (7 atoms, 256 k-points, 129 bands, k·p interpolation between the k-points): 54 s on 4 vCPUs (Intel Xeon)."]}}